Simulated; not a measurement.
{"formula": "Y2HfInN", "space_group": "P4/mmm", "property": "plasma frequency and Fermi velocity", "method": {"name": "r²SCAN", "program": "The DFT code and BoltzTraP2 26.3.1", "known_error": "In our tests on 28 metals, its plasma frequencies missed the measured ones by 13% in the median and were mostly too high, most of all in the magnets Fe and FeSn, at 1.7 and 2.6 times the measured."}, "notes": ["BoltzTraP2 interpolated the bands from 484 irreducible k-points. The sums over the Fermi surface are at 300 K, without spin–orbit coupling. The plasma frequency is Drude's, unscreened. All electrons are taken to have one mean free path λ, which isn't calculated. Correlations that make electrons heavier are left out.", "These are the figures of the magnetic order that is given, and can change much with that order.", "The remaining notes are on the crystal's structure and ground state.", "r²SCAN can give a metal moments that are too large, or that the real one lacks, and can choose the wrong order."], "caution": "The crystal's structure or ground state is in some doubt; see the notes after the results.", "values": {"plasma_frequency_eV": 3.33, "rms_fermi_velocity_1e5_m_per_s": 4.16, "resistivity_times_mean_free_path_1e-16_ohm_m2": 19.5, "lowest_plasma_frequency_eV": 3.13, "highest_plasma_frequency_eV": 3.43, "resistivity_times_mean_free_path_along_best_axis_1e-16_ohm_m2": 19.0, "resistivity_times_mean_free_path_along_worst_axis_1e-16_ohm_m2": 20.6, "spin_polarisation_of_current_percent": -13}, "structure": {"cell": {"a": 4.867, "c": 4.385}, "sites": [["Y", "2e", 0, 0.5, 0.5], ["Hf", "1a", 0, 0, 0], ["In", "1c", 0.5, 0.5, 0], ["N", "1b", 0, 0, 0.5]], "relaxed_in": "r²SCAN", "starting_structure": "a calculated one from the Alexandria database"}, "ground_state": {"method": "r²SCAN", "program": "dft", "energy_above_hull_meV_per_atom": 112, "magnetic_order": "ferromagnetic", "kind_of_order_is_decided_in_this_method": false}, "notes_on_the_results": {"notes": ["The plasma frequency is 3.43 eV in the ab plane and 3.13 along c, with a root mean square of 3.33.", "The resistivity times λ is 19.0 × 10⁻¹⁶ Ω m² in the ab plane and 20.6 along c, with a harmonic mean of 19.5.", "The mean plasma frequency is 2.19 eV for the majority spin and 2.51 eV for the minority spin, which add in squares. In these sums the two spins have 0.28 and 0.23 states per eV and atom, with root-mean-square velocities of 3.70 and 4.66 × 10⁵ m/s. With one relaxation time, the current's spin polarisation is 13%, in favour of the minority spin.", "The remaining notes are on the crystal's structure and ground state.", "The magnetic order is undecided, since the lowest states are too close to rank with confidence."]}, "run_times": {"this_property": ["r²SCAN single point with band energies (5 atoms, 864 k-points, bands at 80 k-points, spin-polarised): 24 s on 4 vCPUs (AMD EPYC).", "r²SCAN single point with band energies, 4 runs (5 atoms, 864 k-points, spin-polarised): from 7 s (bands at 189 k-points) to 15 s (bands at 484 k-points) on 16 vCPUs, summing to 47 s.", "BoltzTraP2, band interpolation and Boltzmann transport, 3 runs (5 atoms, 5 bands): from 4 s (80 irreducible k-points) to 5 s (484 irreducible k-points) on 4 vCPUs (Intel Xeon), summing to 14 s.", "Together these used 15 vCPU-minutes."]}}